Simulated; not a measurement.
{"formula": "La2Mg3Ru2", "space_group": "C2/m", "property": "Mössbauer parameters", "of": {"nucleus": "99Ru"}, "method": {"name": "r²SCAN", "program": "dft", "known_error": "In our tests its isomer shifts missed 11 measured ones by 0.06 mm/s on average, of a range of 1.9."}, "notes": ["The parameters are for atoms at rest. Velocities are for the γ ray of 89.4 keV. The coupling is eQVzz, for the excited level's tabulated quadrupole moment Q of +231 mb (Stone, IAEA, INDC(NDS)-0833, 2021).", "The isomer shift is against Ru metal, from the density at the nucleus by a straight line that is fitted to the measured shifts of 11 sites. Four of those are complex ions, which we calculated in salts of our own choice. We haven't compared this nucleus's calculated couplings with measured ones."], "caution": "The crystal's structure or ground state is in some doubt; see the notes after the results.", "values": {"sites": {"Ru": {"isomer_shift_mm_per_s": 0.12, "quadrupole_coupling_mm_per_s": 0.35, "Vzz_1e21_V_per_m2": 4.58, "asymmetry": 0.17, "Vzz_axis": "at 17° to its shortest bond (to Ru)"}}}, "structure": {"cell": {"a": 10.429, "b": 4.538, "c": 7.069, "beta": 99.53}, "sites": [["La", "4i", 0.3682, 0, 0.6399], ["Mg", "2a", 0, 0, 0], ["Mg", "4i", 0.3234, 0, 0.1365], ["Ru", "4i", 0.0774, 0, 0.6464]], "relaxed_in": "r²SCAN", "starting_structure": "a calculated one from the Alexandria database"}, "ground_state": {"method": "r²SCAN", "program": "dft", "energy_above_hull_meV_per_atom": 73, "magnetic_order": "none"}, "notes_on_the_results": {"notes": ["By Löwdin's projections, Ru's d orbitals hold 7.67 electrons, and dxy + dx²−y² − (dxz + dyz)/2 − dz² is +0.23, with z along the axis of Vzz. These counts move charge from anions to cations, so they compare only between sites with like neighbours, and to about 0.03 electron. A positive imbalance makes Vzz more positive, but uneven p orbitals, which aren't counted, often outweigh it.", "The remaining notes are on the crystal's structure and ground state.", "Started from a learned potential's guess instead, DFT relaxes the crystal into another form, with space group C2/m and 22.77 Å³ per atom, which is 10 meV per atom lower, and which the energy above the hull doesn't count."]}, "run_times": {"this_property": ["r²SCAN single point with electric field gradients, 2 runs (7 atoms): 16 s (1,296 k-points) and 27 s (2,592 k-points) on 16 vCPUs (AMD EPYC).", "r²SCAN single point (7 atoms, 576 k-points): 12 s on 16 vCPUs (AMD EPYC).", "Together these used 15 vCPU-minutes."]}}